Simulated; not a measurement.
{"formula": "BaSr2(BO3)2", "space_group": "C2/m", "property": "band gap under pressure", "method": {"name": "r²SCAN, from cells of slightly less and more volume with the shape and atoms relaxed, at 0 K", "program": "dft", "known_error": "In our tests of r²SCAN on nine mostly stiff crystals without moments, the gap's dE/d ln V was on average 1.0 eV from the measured one and its dE/dP 7 meV per GPa, though a soft crystal's error per GPa can be many times that."}, "notes": ["The remaining notes are on the crystal's structure and ground state.", "The gap in r²SCAN is typically 20 to 30% too narrow, by our tests."], "caution": "Some of these results are doubtful; see the notes after them.", "values": {"gap_slope_with_pressure_meV_per_GPa": null, "gap_slope_with_log_volume_eV": null, "least_direct_gap_slope_with_log_volume_eV": null, "hydrostatic_bulk_modulus_GPa": 40.2}, "structure": {"cell": {"a": 9.292, "b": 5.22, "c": 7.217, "beta": 114.18}, "sites": [["Ba", "2a", 0, 0, 0], ["Sr", "4i", 0.1904, 0, 0.6456], ["B", "4i", 0.4721, 0, 0.2817], ["O", "4i", 0.3121, 0, 0.1719], ["O", "8j", 0.057, 0.2728, 0.3331]], "relaxed_in": "r²SCAN", "starting_structure": "a calculated one from the Open Quantum Materials Database"}, "ground_state": {"method": "r²SCAN", "program": "dft", "energy_above_hull_meV_per_atom": 84, "band_gap_eV": 3.59, "magnetic_order": "none"}, "notes_on_the_results": {"notes": ["With 2% less and more volume (steps of 0.02 in ln V), and the shape and atoms relaxed, the pressure changes by +0.76 and −0.85 GPa, which is a bulk modulus of 40.2 GPa. Each 1% of volume changes a by 0.19%, b by 0.04% and c by 0.76%, and the angles too.", "The r²SCAN gap changes by +74 meV when squeezed and by −92 meV when stretched. Those make no single slope. The squeezed side alone gives a dE/d ln V of −3.70 eV and the stretched side −4.58, and neither counts as a result.", "The least direct gap changes by +74 meV when squeezed and by −92 meV when stretched. Those make no single slope. The squeezed side alone gives a dE/d ln V of −3.70 eV and the stretched side −4.58, and neither counts as a result."]}, "run_times": {"this_property": ["r²SCAN relaxation in a fixed cell, 9 runs (11 atoms, 240 k-points): from 9 s (4 steps) to 26 s (7 steps) on 16 vCPUs, summing to 2.7 min.", "r²SCAN single point with band energies, 3 runs (11 atoms, 60 k-points, bands at 61 k-points): 8 to 15 s each on 4 vCPUs (Intel Xeon), summing to 38 s.", "Together these used 45 vCPU-minutes."]}}